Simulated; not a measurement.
{"formula": "LiCa2CuN2", "space_group": "P4_2/mnm", "property": "Bader charges", "method": {"name": "r²SCAN, with Bader's analysis of the density", "program": "our DFT code", "known_error": "In our tests on over 100 crystals, our DFT code's and VASP's mean charges of an element differed by 0.01 e in the median, and by about 0.3 e at most, in perchlorates, where our DFT code's match a calculation with all the electrons."}, "notes": ["A Bader charge is not an oxidation state: in a salt it's usually smaller, and in an alloy it also counts how the atoms share the space.", "Our own script averages the atoms' charges, and gives any maximum of the density on a bond between two like atoms of a non-metal or metalloid to those atoms.", "The remaining notes are on the crystal's structure and ground state.", "The gap in r²SCAN is typically 20 to 30% too narrow, by our tests."], "structure": {"cell": {"a": 5.262, "c": 6.592}, "sites": [["Li", "2a", 0, 0, 0], ["Ca", "4d", 0, 0.5, 0.25], ["Cu", "2b", 0, 0, 0.5], ["N", "4f", 0.2524, 0.2524, 0]], "relaxed_in": "r²SCAN", "starting_structure": "a calculated one from the Materials Project"}, "values": {"mean_charges_e": {"Li": 0.85, "Ca": 1.43, "Cu": 0.05, "N": -1.88}, "mean_basin_volumes_Å3": {"Li": 3.6, "Ca": 13.5, "Cu": 21.0, "N": 19.8}}, "ground_state": {"method": "r²SCAN", "program": "our DFT code", "energy_above_hull_meV_per_atom": 0, "magnetic_order": "none"}, "run_times": {"this_property": ["Our DFT code, r²SCAN single point with Bader charges (12 atoms, 200 k-points): 17 s on 4 vCPUs (Intel Xeon)."]}}